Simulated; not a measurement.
{"material": "amorphous SiO₂/largely crystalline HfO₂ with an oxide layer of 50% Rb and 50% Sr, at 10.9×10¹⁴ cations/cm²", "family": "thinner and thicker dipole layers between amorphous silica and largely crystalline hafnia", "design": {"dopant": "Rb", "codopant": "Sr", "share": 50, "cations": 12}, "added_cations_1e14_per_cm2": {"Rb": 5.44, "Sr": 5.44}, "method": "Learned potentials made this structure. NEP89 quenched the two films, and PET-MAD relaxed them, and then, with every mass set to 25 u, melted the middle of the stack at 5000 K, held it at 3200 K for 4.5 ps, cooled it to 1400 K in 9 ps and then to 100 K, and relaxed it. r²SCAN at 500 eV (PAW, Γ point, dipole correction) then relaxed it for up to 12 steps, towards 0.12 eV/Å. Atoms tagged 0 stayed where the potentials put them, and those tagged 2 moved as one body. The undoped stacks' and crystalline oxides' values were calculated beforehand in the DFT code, with the same PAW files. A threshold shift is the vacuum step of a blank, which is the same stack with a layer of HfO₂, less this stack's. The blank's layer has as many cations as this one. What HSE06 adds to the blank is taken from a blank with eight. No cell was tested for whether bonds still join the silica to the hafnia.", "check_against_measurements": "At this dose the method failed its check. With La, Al and Y, mean shifts from the blank were 0.37 V off, where predicting no shift gives 0.29, though the three came out in the measured order. From the stack with no layer, which wasn't the check's zero, they were 0.20 V off. The measured values were interpolated or scaled from other doses, and the other elements and quantities are unchecked at this one. No measured shift was compared for Rb. Measured with Sr alone, in other stacks: the most negative of five caps of unknown dose (Kirsch et al., Applied Physics Letters, 2008), whose shifts were 0.25 to 0.6 V in size (Sivasubramani et al., VLSI Symposium 2007).", "limits": "There is no silicon channel, gate metal or fixed charge, and the layer was put at the interface by hand. The potentials have no explicit long-range electrostatics. PET-MAD's energies favour large dipoles more than r²SCAN's do, so it probably exaggerates differences between layers. The slab's free faces can set its gap. The melt's height is fixed by an assumed volume for each oxide, which the added thickness mostly repeats.", "note": "This is one small glass. Its step scatters from glass to glass by 0.6 to 1.2 V, depending on the layer, so only the mean of many is a prediction. A state's shares are as the DFT code divides it among the atoms, and another division would give other shares.", "zero_of_the_shifts": "The blank only adds HfO₂ to HfO₂, which should shift nothing, yet its vacuum step lies 0.41 ± 0.05 V from that of the stack with no layer, for an unknown cause. So the zero of these shifts is unsure by about that much, and those from the blank were mostly more negative than the measured ones.", "threshold_shift_of_all_cells_V": {"mean": -2.36, "standard_error": 0.113, "cells": 120, "mean_from_the_stack_with_no_layer": -1.944}, "r2SCAN": {"vacuum_step_hafnia_less_silica_eV": -0.017, "slab_gap_eV": 3.883, "highest_filled_state_shares": {"Si": 0.04, "O": 0.94, "Hf": 0.0, "Sr": 0.02, "Rb": 0.0}, "lowest_empty_state_shares": {"Si": 0.04, "O": 0.52, "Hf": 0.1, "Sr": 0.16, "Rb": 0.18}, "threshold_shift_V": -0.723, "largest_force_left_eV_per_angstrom": 0.063, "dopants": {"Rb": {"effective_coordination_number": 5.96, "oxygen_bond_angstrom": 2.926, "share_of_its_oxygens_on_Si": 0.59, "share_of_its_oxygens_on_Hf": 0.41}, "Sr": {"effective_coordination_number": 5.31, "oxygen_bond_angstrom": 2.493, "share_of_its_oxygens_on_Si": 0.5, "share_of_its_oxygens_on_Hf": 0.54}}, "Si_O_Si_bridges": 43, "oxygens_on_one_Si": 10, "O_O_bonds": 0}, "structure_from_the_learned_potentials": {"cell_angstrom": [10.5, 10.5, 32.0], "elements": "Si O O Si Si Si Si O O Si Si O Si O O O O O O Si O O Si O O O O Si O Si O Si O O O O O O Si O O O Si O Si O Si Si O Si O Si Si O O Si O O O O O O O Si O Si O O O O O O O O O O Hf O O O O O O Hf Hf O Hf Hf Hf Hf O Hf O O Hf Hf Hf O O O O O O Hf Hf O O O O O O O Hf O O Hf O O O O O Hf O Hf O O O O O O O Hf O Hf O Hf Hf O O O Hf O Hf Hf Sr Sr Rb O O O O O O O Rb Rb O Rb Sr O Sr Sr Rb Sr Rb", "tags": "111001111100101010001101100110101000101010111000011100101001101101110101111211211211111112111211211121221121112122111221211122121221121121112211111111111111111111111", "positions_angstrom": [[1.996, 6.3, 14.1], [4.33, 4.464, 10.914], [0.94, 9.742, 11.989], [3.596, 3.694, 6.821], [5.059, 10.08, 8.641], [7.754, 5.184, 12.236], [10.232, 4.257, 13.445], [9.176, 0.433, 12.345], [6.155, 8.249, 14.753], [10.402, 0.393, 11.367], [6.963, 6.134, 8.409], [6.933, 4.547, 8.699], [1.641, 8.268, 12.029], [4.485, 0.013, 5.431], [4.512, 3.606, 13.493], [4.47, 0.942, 7.945], [1.655, 7.895, 13.633], [0.477, 1.61, 8.088], [4.698, 9.013, 7.493], [1.615, 8.083, 7.28], [2.246, 3.556, 12.055], [10.284, 5.832, 9.497], [4.222, 6.594, 6.774], [0.717, 1.742, 11.065], [8.723, 6.273, 11.508], [10.227, 4.294, 7.43], [6.672, 10.283, 8.808], [4.315, 9.268, 11.647], [0.085, 3.028, 14.358], [5.058, 1.201, 6.428], [7.536, 3.927, 11.158], [3.952, 9.093, 6.03], [9.916, 10.347, 9.886], [4.401, 7.62, 5.494], [2.312, 8.982, 6.071], [0.42, 6.954, 7.208], [3.976, 10.351, 12.719], [8.428, 6.353, 7.706], [4.347, 3.234, 9.836], [5.656, 6.439, 7.517], [3.084, 8.214, 11.377], [4.059, 3.789, 8.369], [1.8, 2.857, 10.662], [3.199, 2.144, 10.201], [7.169, 3.294, 9.649], [4.502, 2.638, 5.977], [7.608, 0.792, 7.909], [0.862, 3.185, 7.905], [8.03, 2.126, 8.78], [6.643, 7.772, 13.246], [2.58, 6.234, 15.555], [10.232, 5.903, 11.068], [9.959, 5.845, 7.947], [2.048, 3.235, 6.805], [8.107, 8.32, 13.021], [10.395, 0.1, 8.342], [6.87, 7.058, 9.674], [1.39, 3.783, 9.332], [3.802, 5.15, 6.173], [4.6, 9.802, 10.128], [5.682, 8.443, 12.095], [8.996, 0.065, 7.48], [5.786, 0.332, 15.744], [3.65, 4.365, 12.421], [0.916, 9.347, 8.081], [6.662, 9.495, 15.818], [5.787, 2.488, 9.958], [3.044, 5.801, 12.955], [6.688, 1.162, 6.593], [10.485, 4.477, 11.797], [2.917, 7.122, 7.689], [6.586, 6.113, 12.946], [3.514, 10.416, 22.417], [8.924, 4.023, 19.358], [10.455, 9.465, 19.507], [6.765, 0.231, 26.569], [7.627, 2.765, 20.42], [6.654, 4.691, 20.792], [8.695, 6.007, 24.929], [3.944, 2.412, 22.458], [1.598, 3.354, 21.857], [9.959, 3.967, 24.188], [3.686, 2.372, 19.658], [10.035, 0.619, 20.553], [7.711, 5.719, 19.076], [9.199, 7.478, 22.729], [1.884, 9.401, 18.275], [5.73, 6.45, 21.691], [0.246, 2.366, 23.322], [5.293, 5.807, 25.439], [9.464, 2.587, 21.587], [5.58, 2.26, 23.631], [6.471, 8.88, 17.337], [3.605, 9.398, 25.397], [6.896, 10.138, 21.73], [10.361, 5.934, 23.624], [7.632, 7.585, 24.223], [5.378, 6.01, 18.775], [2.497, 0.443, 17.23], [4.462, 7.658, 20.669], [6.677, 4.808, 26.413], [0.879, 1.953, 19.738], [0.397, 7.508, 24.693], [5.525, 9.85, 25.379], [5.524, 8.091, 18.97], [6.515, 8.358, 22.618], [7.439, 2.674, 24.479], [6.262, 6.022, 23.622], [8.914, 10.019, 21.926], [3.591, 7.608, 23.086], [2.017, 2.47, 24.314], [1.034, 8.469, 22.167], [2.769, 0.542, 24.141], [6.091, 7.878, 25.549], [7.056, 7.3, 20.233], [10.494, 7.529, 20.669], [4.13, 5.028, 21.49], [6.41, 0.263, 23.762], [4.651, 4.094, 24.416], [5.935, 9.854, 20.01], [3.538, 6.539, 25.941], [3.09, 4.247, 23.062], [1.233, 4.621, 18.808], [2.93, 8.649, 21.441], [8.574, 9.264, 24.84], [9.918, 0.799, 24.284], [3.758, 8.545, 18.067], [8.93, 2.394, 26.518], [0.119, 5.635, 21.542], [1.866, 5.633, 23.906], [4.485, 1.285, 24.965], [0.259, 3.979, 20.311], [8.316, 1.032, 19.664], [8.207, 0.923, 25.4], [1.811, 7.62, 19.868], [10.221, 9.286, 23.58], [8.331, 4.05, 25.614], [6.312, 2.889, 18.861], [0.957, 0.73, 22.188], [6.523, 1.751, 21.793], [2.488, 7.666, 24.697], [1.484, 9.597, 24.445], [2.664, 1.487, 21.083], [4.813, 4.081, 19.435], [4.982, 0.756, 18.142], [7.921, 8.773, 10.614], [2.575, 1.681, 14.083], [0.781, 8.46, 16.945], [0.496, 5.628, 13.993], [3.927, 4.106, 17.702], [9.454, 6.733, 19.209], [8.57, 4.511, 13.502], [8.246, 9.804, 15.695], [0.643, 7.191, 11.386], [10.224, 5.449, 16.619], [3.504, 9.104, 15.247], [7.731, 6.101, 17.226], [8.121, 2.252, 15.99], [2.07, 2.694, 17.687], [2.683, 10.237, 20.067], [2.774, 6.262, 17.926], [8.981, 8.582, 17.707], [5.459, 5.289, 15.607], [9.874, 9.323, 14.108], [6.23, 1.509, 12.835]]}, "structure_after_r2SCAN": {"cell_angstrom": [10.5, 10.5, 32.0], "elements": "Si O O Si Si Si Si O O Si Si O Si O O O O O O Si O O Si O O O O Si O Si O Si O O O O O O Si O O O Si O Si O Si Si O Si O Si Si O O Si O O O O O O O Si O Si O O O O O O O O O O Hf O O O O O O Hf Hf O Hf Hf Hf Hf O Hf O O Hf Hf Hf O O O O O O Hf Hf O O O O O O O Hf O O Hf O O O O O Hf O Hf O O O O O O O Hf O Hf O Hf Hf O O O Hf O Hf Hf Sr Sr Rb O O O O O O O Rb Rb O Rb Sr O Sr Sr Rb Sr Rb", "tags": "111001111100101010001101100110101000101010111000011100101001101101110101111211211211111112111211211121221121112122111221211122121221121121112211111111111111111111111", "positions_angstrom": [[1.884, 6.264, 14.092], [4.281, 4.481, 10.902], [0.875, 9.723, 12.008], [3.596, 3.694, 6.821], [5.059, 10.08, 8.641], [7.712, 5.162, 12.254], [10.176, 4.173, 13.418], [9.103, 0.405, 12.313], [5.929, 8.23, 14.687], [10.361, 0.382, 11.375], [6.963, 6.134, 8.409], [6.933, 4.547, 8.699], [1.567, 8.249, 12.03], [4.485, 0.013, 5.431], [4.499, 3.566, 13.44], [4.47, 0.942, 7.945], [1.533, 7.842, 13.616], [0.477, 1.61, 8.088], [4.698, 9.013, 7.493], [1.615, 8.083, 7.28], [2.208, 3.558, 12.05], [10.221, 5.801, 9.504], [4.222, 6.594, 6.774], [0.702, 1.719, 11.071], [8.698, 6.262, 11.558], [10.227, 4.294, 7.43], [6.672, 10.283, 8.808], [4.286, 9.25, 11.631], [0.075, 2.956, 14.329], [5.058, 1.201, 6.428], [7.517, 3.922, 11.154], [3.952, 9.093, 6.03], [9.911, 10.339, 9.88], [4.401, 7.62, 5.494], [2.312, 8.982, 6.071], [0.42, 6.954, 7.208], [3.993, 10.346, 12.703], [8.428, 6.353, 7.706], [4.327, 3.239, 9.841], [5.656, 6.439, 7.517], [3.027, 8.218, 11.404], [4.059, 3.789, 8.369], [1.775, 2.844, 10.662], [3.182, 2.144, 10.205], [7.157, 3.295, 9.649], [4.502, 2.638, 5.977], [7.608, 0.792, 7.909], [0.862, 3.185, 7.905], [8.03, 2.126, 8.78], [6.548, 7.741, 13.24], [2.394, 6.249, 15.573], [10.186, 5.866, 11.075], [9.959, 5.845, 7.947], [2.048, 3.235, 6.805], [8.023, 8.299, 13.102], [10.395, 0.1, 8.342], [6.878, 7.048, 9.68], [1.39, 3.783, 9.332], [3.802, 5.15, 6.173], [4.56, 9.782, 10.108], [5.646, 8.394, 12.032], [8.996, 0.065, 7.48], [5.432, 0.296, 15.725], [3.614, 4.355, 12.411], [0.916, 9.347, 8.081], [6.33, 9.472, 15.78], [5.77, 2.498, 9.953], [3.01, 5.769, 13.014], [6.688, 1.162, 6.593], [10.419, 4.412, 11.764], [2.917, 7.122, 7.689], [6.531, 6.08, 12.949], [3.019, 10.19, 22.313], [8.449, 3.847, 19.266], [10.025, 9.305, 19.411], [6.262, 0.015, 26.459], [7.16, 2.584, 20.352], [6.19, 4.489, 20.695], [8.192, 5.792, 24.819], [3.433, 2.185, 22.365], [1.103, 3.16, 21.748], [9.456, 3.751, 24.078], [3.213, 2.199, 19.563], [9.55, 0.445, 20.442], [7.244, 5.536, 18.969], [8.701, 7.27, 22.624], [1.422, 9.241, 18.147], [5.231, 6.25, 21.577], [-0.249, 2.157, 23.225], [4.789, 5.592, 25.328], [8.975, 2.39, 21.478], [5.066, 2.059, 23.535], [6.037, 8.773, 17.257], [3.102, 9.183, 25.287], [6.393, 9.926, 21.662], [9.856, 5.718, 23.522], [7.128, 7.37, 24.113], [4.919, 5.83, 18.7], [2.079, 0.291, 17.154], [3.98, 7.478, 20.552], [6.174, 4.593, 26.302], [0.404, 1.774, 19.614], [-0.106, 7.293, 24.583], [5.022, 9.634, 25.268], [5.06, 7.932, 18.876], [6.008, 8.145, 22.515], [6.936, 2.458, 24.369], [5.754, 5.808, 23.501], [8.405, 9.829, 21.787], [3.082, 7.382, 22.965], [1.514, 2.255, 24.204], [0.536, 8.282, 22.056], [2.266, 0.327, 24.031], [5.587, 7.662, 25.439], [6.575, 7.128, 20.125], [10.014, 7.317, 20.578], [3.643, 4.815, 21.373], [5.907, 0.047, 23.651], [4.148, 3.879, 24.305], [5.454, 9.681, 19.927], [3.035, 6.323, 25.831], [2.585, 4.039, 22.952], [0.724, 4.454, 18.672], [2.434, 8.446, 21.328], [8.07, 9.049, 24.73], [9.414, 0.583, 24.174], [3.288, 8.372, 17.967], [8.426, 2.179, 26.408], [-0.371, 5.432, 21.421], [1.362, 5.418, 23.796], [3.982, 1.069, 24.855], [-0.214, 3.781, 20.187], [7.893, 0.912, 19.461], [7.704, 0.708, 25.289], [1.322, 7.424, 19.76], [9.722, 9.075, 23.486], [7.828, 3.834, 25.504], [5.858, 2.702, 18.76], [0.471, 0.543, 22.069], [6.043, 1.554, 21.69], [1.985, 7.45, 24.586], [0.98, 9.382, 24.335], [2.176, 1.289, 20.958], [4.354, 3.877, 19.331], [4.505, 0.594, 18.079], [7.926, 8.755, 10.678], [2.624, 1.65, 14.07], [0.232, 8.478, 16.75], [0.42, 5.558, 13.942], [3.476, 3.904, 17.595], [8.958, 6.608, 19.092], [8.526, 4.46, 13.501], [7.907, 9.814, 15.718], [0.622, 7.15, 11.345], [9.82, 5.566, 16.457], [3.281, 9.041, 15.222], [7.274, 5.834, 17.115], [7.68, 2.214, 16.561], [1.566, 2.553, 17.498], [2.211, 10.042, 19.95], [2.383, 6.059, 17.918], [8.493, 8.522, 17.705], [5.112, 5.269, 15.546], [9.739, 9.37, 14.28], [6.3, 1.484, 12.918]]}, "run_times": ["melt and quench of 2 cells with the learned potential PET-MAD, 64 runs (165 atoms): 2,137 to 5,387 s each on 4 vCPUs (AMD EPYC, Intel Xeon).", "r²SCAN relaxation, 121 runs (165 atoms): 129 to 1,321 s each on 16 vCPUs (AMD EPYC, Intel Xeon).", "HSE06 single point, 4 runs (165 atoms): 450 to 978 s each on 16 vCPUs (AMD EPYC, Intel Xeon)."]}